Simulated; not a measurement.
{"formula": "Bi2Fe4O9", "space_group": "Pbam", "property": "relaxed structure and ground state", "method": {"name": "vdW-DF-cx", "program": "VASP 6.6.1", "in_general": "The crystal is relaxed with density functional theory in VASP, a plane-wave PAW code, using vdW-DF-cx, a nonlocal van der Waals functional, with spin. DFT starts from a learned potential's guess (PET-MAD or PET-OMat) where that lies near the starting structure, and from the starting structure too where the guess goes far. A few collinear magnetic orders are tried wherever a moment survives, and the relaxation keeps the starting symmetry unless such an order lowers it. All this is at 0 K, for perfectly ordered crystals, without zero-point energy, spin–orbit coupling or a Hubbard U. VASP gives the energies, forces and stresses, and our own optimiser moves the atoms and the cell, with the stress corrected for the finite cutoff.", "caveats": ["Spin–orbit coupling, which is left out, may narrow or close this gap. In our tests on 266 insulators with bismuth, pooled over methods from PBE and r²SCAN to hybrids and G₀W₀, it took 0.45 eV off the gap in the median, and up to 1.7.", "This functional's exchange is a GGA's, which makes a magnetic insulator's gap far too narrow, or closes it. In our test rev-vdW-DF2 gave NiCl₂ 1.0 eV, where HSE06 gave 4.2."]}, "notes": ["This functional's exchange is a GGA's, which makes a magnetic insulator's gap far too narrow, or closes it. In our test rev-vdW-DF2 gave NiCl₂ 1.0 eV, where HSE06 gave 4.2."], "values": {"volume_Å3_per_atom": 13.24, "density_g_per_cm3": 6.56, "formation_energy_eV_per_atom": -1.31, "band_gap_eV": 0.61, "least_direct_gap_eV": 0.62, "magnetic_order": "antiferromagnetic", "net_spin_moment_μB_per_formula_unit": 0.0, "largest_atomic_spin_moment_μB": 3.44}, "structure": {"cell": {"a": 7.912, "b": 8.451, "c": 5.942}, "sites": [["Bi", "4g", 0.1719, 0.3279, 0], ["Fe", "4e", 0, 0, 0.26], ["Fe", "4h", 0.1505, 0.665, 0.5], ["O", "2d", 0, 0.5, 0.5], ["O", "4g", 0.1545, 0.0692, 0], ["O", "4h", 0.135, 0.0948, 0.5], ["O", "8i", 0.1279, 0.7969, 0.2442]], "relaxed_in": "vdW-DF-cx", "starting_structure": "a measured one from the Crystallography Open Database", "before_relaxation": {"space_group": "Pbam", "cell": {"a": 7.905, "b": 8.428, "c": 6.005}, "sites": [["Bi", "4g", 0.1761, 0.3285, 0], ["Fe", "4e", 0, 0, 0.257], ["Fe", "4h", 0.149, 0.666, 0.5], ["O", "2d", 0, 0.5, 0.5], ["O", "4g", 0.143, 0.085, 0], ["O", "4h", 0.137, 0.082, 0.5], ["O", "8i", 0.127, 0.802, 0.243]]}}, "measured": ["Measured at an unlisted temperature: a = 7.905 Å, b = 8.428 Å and c = 6.005 Å (Niizeki and Wachi, Zeitschrift für Kristallographie 127, 173, 1968; COD 9008148). The relaxed volume is 0.7% smaller. In the measured cell, the relaxed fractional coordinates put every atom within 0.17 Å of its measured place."], "notes_on_the_results": {"notes": ["Relaxed Bi₂Fe₄O₉: space group Pbam, 30 atoms in the primitive cell, 13.24 Å³ per atom, 6.56 g/cm³", "Neighbours: Bi has 6 O (3 at 2.16 to 2.19, 1 at 2.46 and 2 at 2.97 Å). Fe1 has 6 O (2 at 1.95, 2 at 1.99 and 2 at 2.06 Å) [FeO₆ octahedron, angles 83 to 96°]. Fe2 has 4 O (1 at 1.80, 1 at 1.83 and 2 at 1.89 Å) [FeO₄ tetrahedron, angles 106 to 113°]. O1 has 2 Fe at 1.83 Å (180° apart). O2 has 2 Fe at 2.06 Å and 2 Bi at 2.19 and 2.46 Å. O3 has 3 Fe (1 at 1.80 and 2 at 1.95 Å). O4 has 2 Fe at 1.89 and 1.99 Å and 2 Bi at 2.16 and 2.97 Å. The shortest Fe–Fe distance is 2.85 Å, Bi–Fe 3.35 Å and Bi–Bi 3.98 Å.", "DFT ends in this structure both from the starting structure and from a learned potential's guess.", "Formation energy: −1.310 eV per atom, from rhombohedral Bi (space group R-3m), ferromagnetic bcc Fe (space group Im-3m) and O₂ molecules.", "Magnetism: antiferromagnetic, with no net moment. Spins are parallel out to 2.85 Å, and opposed in all of the Fe1–Fe1 pairs at 3.09 Å and in all of the Fe1–Fe2 pairs at 3.39 Å. The spins form alternating (001) layers, 1.4 to 3.1 Å apart. The pairs that O bridges at over 140° are Fe–O–Fe at 3.67 Å (180°), all parallel. The moments within atomic spheres, whose radii are about 0.4 of each atom's shortest bond and so grow with it, are Fe1 ±3.44, Fe2 ±3.22, O1 ±0.34, O4 ±0.04 μB.", "This is the lowest state found from 43 collinear starts. On one structure close to the final one, rougher runs with fewer k-points give the states these energies in meV per Fe, by the share of pairs that are opposed: this order (none of Fe1–Fe1 at 2.85 Å, all at 3.08 Å, all of Fe1–Fe2 at 3.39 Å, all at 3.41 Å and none of Fe2–Fe2 at 3.67 Å), −350; none of Fe1–Fe1 at 2.85 Å, none at 3.08 Å, all of Fe1–Fe2 at 3.39 Å, all at 3.41 Å and none of Fe2–Fe2 at 3.67 Å, −335; all of Fe1–Fe1 at 2.85 Å, all at 3.08 Å, half of Fe1–Fe2 at 3.39 Å, half at 3.41 Å and all of Fe2–Fe2 at 3.67 Å, −279; parallel (1.3 to 3.3 μB on Fe), 0. With each relaxed and with the full k-points, this state lies 158 meV per Fe below the state whose large Fe spins are parallel. The list leaves out further states, from −211 up. In the list, the state at 0 is a metal.", "Band gap (vdW-DF-cx): 0.61 eV, indirect. The least direct gap is 0.62 eV. That is in the zone of the magnetic cell, which is twice as large as the crystal's primitive cell and folds its bands. Spin–orbit coupling, which is left out, may narrow or close this gap. In our tests on 266 insulators with bismuth, pooled over methods from PBE and r²SCAN to hybrids and G₀W₀, it took 0.45 eV off the gap in the median, and up to 1.7."]}, "run_times": {"this_calculation": ["The learned potential PET-OMat, first guess at the structure, which DFT may not use (30 atoms): 10 s on 4 vCPUs (AMD EPYC).", "VASP, vdW-DF-cx single point, 54 runs: from 2.7 min (30 atoms, 48 k-points, light settings) to 2.4 h (30 atoms, 48 k-points, spin-polarised, light settings) on 32 vCPUs, summing to 22 h.", "The learned potential PET-OMat, finite-difference Hessian to precondition DFT's relaxation, 9 runs: from 10 s (30 atoms) to 19 s (60 atoms) on 4 vCPUs (AMD EPYC), summing to 2.1 min.", "VASP, vdW-DF-cx relaxation, 9 runs (spin-polarised): from 36 min (30 atoms, 24 k-points, 8 steps) to 4.8 h (30 atoms, 54 k-points, 18 steps) on 32 vCPUs, summing to 17 h.", "VASP, vdW-DF-cx single point with band energies (60 atoms, 24 k-points, bands at 81 k-points, spin-polarised): 5.3 h on 32 vCPUs (AMD EPYC).", "Together these used 1412 vCPU-hours."]}}